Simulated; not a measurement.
{"step": "TaI5* → TaI4* + I*", "covered_by": "CH3CH(CH2)CH3*, 5 in the cell, or 3.6 a nm²", "abbreviations": {"CH3CH(CH2)CH3": "isobutyl, C4H9"}, "face": "Al₃Ta(110)", "about": "Part of a network of reactions for the thermal atomic layer deposition of Al3Ta on itself. The slab was cut from the crystal at rev-vdW-DF2's lattice (a = 3.846, c = 8.550 Å), and is 8.1 Å thick, with its lowest 57% of atoms held and Al outermost. In rev-vdW-DF2 it had the lowest surface energy of 23 endings of 9 low-index faces that aren't polar, each in its smallest cell, at chemical potentials midway between those of the film's equilibria with its two neighbouring solids. In rev-vdW-DF2's tests of this slab with Cl, CO and an adatom, a finer k-mesh than the energies' moved an energy of adsorption by up to 0.01 eV (0.7%), a wider cell (where the site was the same) by 0.01 eV (0.6%), and more held layers by 0.04 eV (2.3%), where the percentages are of those energies' mean size.", "method": "Plane-wave PAW DFT in our DFT code. rev-vdW-DF2 made the structures and vibrations, from starts that learned potentials proposed, and r²SCAN+rVV10, optB88-vdW and RPBE are single points on those structures. optB88-vdW is close kin to rev-vdW-DF2, so their agreement shows little. RPBE has no dispersion, so it binds large fragments too weakly, to the slab and to each other. A star marks what is adsorbed. Energies are electronic, with no zero-point energy unless they say so. PET-MAD ran with D3 dispersion. The slab is Al66Ta18, with its lowest 48 atoms held, in a cell of 1.40 nm² by 30 Å, with a dipole correction. Its k-mesh is 2×2 shifted for structures and 3×3 for energies, which are extrapolated from a Gaussian smearing of 0.2 eV. Each energy had a search for lower electronic states. rev-vdW-DF2's also tested for a magnet, and the other methods have spin only where it found one. In a bond or a structure the slab's atoms are marked (s) and the layer's (l), and z is from the slab's highest atom under the layer alone. Atoms count as bonded within 1.22 times the sum of their covalent radii plus 0.1 Å, and hollows of different stacking aren't told apart. Wavenumbers are with the slab held still, so by the reduced mass the stretch of a bond to one of its atoms is too low, by up to about half where that atom is much the lighter. The layer is held still too, so the stretch of a heavy atom's bond to one of its light atoms can be several times too low. The layer's copies are spectators, and whatever the equation names is added to them. Every structure has that same count, which stay whole on the slab but are arranged anew, and its energy is taken against the layer alone, as its own search arranged it, which needn't be the lowest way. What is added can squeeze the spectators into the rest of a small cell, which can cost more than on a wide face at this coverage. Only a metal atom that is added, bare or in a complex, may bond to spectators, and not if one of its ligands is their like. Any other bond to one counts as another species, and so as another step. Whether such a layer would form, or last at a process's temperature, isn't tested here. Each reactant and product is at its lowest found, in a cell of its own with the whole layer. But TaI5* was sought by landing the free molecule, so a lower form may lie behind a barrier. A path may pass through such a form, and the values still count from the given one.", "the_layer_alone_in_rev-vdW-DF2": {"copies_by_their_bonds": {"C to 1 Al": 5}}, "search": "The learned potential PET-MAD began 18 scans and 40 guesses with the bonds half made, tried tops in 64 further arrangements of the spectators, and refined the lowest. DFT tried 2 of its lowest paths, and a lower one may exist. Moves between sites, of the spectators too, are taken to be faster than the step.", "known_errors": ["Against 15 barriers of small molecules on Ru, Rh, Ir and NiAl, derived from measurements (three are those of functionals that match molecular beams, one of them RPBE), the mean absolute error was 0.41 eV (46% of the mean size) in rev-vdW-DF2, 0.50 (55%) in r²SCAN+rVV10, 0.35 (39%) in optB88-vdW and 0.16 (18%) in RPBE. On average rev-vdW-DF2 put the 7 from the gas 0.56 eV (77%) too low, the 5 splittings on the surface 0.29 eV (31%) too low and the 3 recombinations 0.28 eV (22%) too high. In rev-vdW-DF2, 29 differences between them of over 0.2 eV (0.87 on average) were 58% off, and 86% had the right sign. So rev-vdW-DF2 missed our pass mark (0.2 eV and 25%, with differences under 50% off and 85% right in sign). RPBE met it. Trends between faces are barely tested. No measured case had a halogen, a precursor or a large ligand, or was on Mo or a silicide.", "In all 26 whole reactions that were checked against tabulated enthalpies (of metal halides, carbonyls and RuO₄), all four methods put the way from the gaseous precursor to the film too far uphill, by a mean 1.6 to 1.9 eV a molecule (47% to 57% of the mean size). Their spread doesn't show this error, and how it's shared among the steps is unknown.", "That check is of clean faces. Among spectators only two values were checked, water's binding among O on Ru and CO's barrier to burning among O on Rh (with 0.44 of a layer, against the measured 0.5), and the mean absolute error was 0.18 eV (20% of the mean size) in rev-vdW-DF2, 0.33 (37%) in r²SCAN+rVV10, 0.18 (21%) in optB88-vdW and 0.27 (30%) in RPBE. These are too few for a pass.", "A lower arrangement may exist. A fragment that is no step's reactant has seldom had such a start.", "Of 161 random states and tops on covered faces, a search twice as long from another seed found one lower by over 0.1 eV for 29 (18%), by 1.12 eV at most, and only a higher one for 25. It found one for 1 of the 2 that had none.", "In 14 random cases with no spin in the narrower cells, VASP's r²SCAN+rVV10 gave the saddles' heights over their two ends within 0.008 eV of this program's on average (1.0% of their mean size), and 0.04 eV at worst."], "outcome": "The top is a saddle that was converged on DFT's forces, with a negative curvature along its mode. DFT relaxations from its two sides gave the structures before and after it. Those could stop at 0.05 eV/Å, so either may be a shelf and no true minimum.", "top_above_the_reactants_eV": {"covered": {"rev-vdW-DF2": 0.06, "r²SCAN+rVV10": -0.01, "optB88-vdW": 0.05, "RPBE": 0.14, "range": "0.15 eV, of values near zero (0.07 eV without RPBE)"}, "clean": {"rev-vdW-DF2": 0.12, "r²SCAN+rVV10": 0.36, "optB88-vdW": 0.17, "RPBE": 0.27}}, "top_above_the_free_molecule_eV": {"covered": {"rev-vdW-DF2": -0.51, "r²SCAN+rVV10": -0.67, "optB88-vdW": -0.82, "RPBE": 1.53, "range": "2.35 eV, 266% of their mean size (0.31 eV without RPBE)", "signs": "differ, but only by RPBE's"}, "clean": {"rev-vdW-DF2": -2.57, "r²SCAN+rVV10": -2.53, "optB88-vdW": -2.49, "RPBE": -0.83}}, "rise_of_the_top_from_the_clean_face_eV": {"rev-vdW-DF2": 2.06, "r²SCAN+rVV10": 1.86, "optB88-vdW": 1.67, "RPBE": 2.36, "range": "0.69 eV, 35% of their mean size (0.39 eV without RPBE)", "signs": "agree"}, "rates": {"about": "By transition-state theory, at kT/h over the highest in free energy of the top and the two sides, with no tunnelling, diffusion or count of equivalent paths. Where two fragments meet, a constant is per site, and is to be multiplied by both coverages. The adsorbate's atoms vibrate harmonically on a rigid slab, with imaginary modes and those under 50 cm⁻¹ raised to that, which understates the entropy of what is loosely bound. They leave out the layer's own vibrations and the entropy of its arrangements. The products apart have no energy here, so no rise to them is counted.", "°C": [200, 300, 400], "forward": {"rev-vdW-DF2_zero_point_change_to_the_top_eV": -0.01, "rev-vdW-DF2_prefactor_over_the_top_at_300_°C_per_s": "5.4e+12", "log10_rate_constant_per_s": {"rev-vdW-DF2": [12.2, 12.3, 12.4], "r²SCAN+rVV10": [12.9, 12.9, 12.8], "optB88-vdW": [12.3, 12.4, 12.4], "RPBE": [11.3, 11.6, 11.7], "range": [1.6, 1.3, 1.1], "range_without_RPBE": [0.7, 0.6, 0.4]}}, "from_the_gas": {"about": "Of an ideal gas that is trapped at every collision, and then either leaves or takes this step, on 15 sites a nm². It assumes a free way to where the path begins, which may be a ready hole in the layer, so the real chance may be orders of magnitude lower.", "collisions_per_site_and_s_at_10_Pa": [2800.0, 2600.0, 2400.0], "log10_chance_per_collision_if_the_way_in_is_free": {"rev-vdW-DF2": [-0.5, -1.1, -1.6], "r²SCAN+rVV10": [0.0, -0.2, -0.5], "optB88-vdW": [0.0, 0.0, -0.1], "RPBE": [-22.0, -19.0, -16.8], "range": [22.0, 19.0, 16.7], "range_without_RPBE": [0.5, 1.1, 1.5]}}}, "in_rev-vdW-DF2": {"apart": {"TaI5*": "no bond to the slab"}, "along_the_path": {"before": {"eV_against_the_top_on_the_structures_mesh": -0.03, "parting_Ta1–I6_Å": 2.95, "bonded": "I to 1 Al"}, "top": {"eV_against_the_top_on_the_structures_mesh": 0.0, "parting_Ta1–I6_Å": 3.43, "bonded": "I to 2 Al"}, "after": {"eV_against_the_top_on_the_structures_mesh": -0.11, "parting_Ta1–I6_Å": 4.52, "bonded": "I to 2 Al"}}, "at_the_top": {"bonds_to_the_slab_Å": {"I6–Al(s)": [2.87, 3.1]}, "own_bonds_Å": {"Ta1–I2": 2.62, "Ta1–I3": 2.62, "Ta1–I4": 2.63, "Ta1–I5": 2.64, "Ta1–I6": 3.43}, "bader_charge_e": -0.42, "bader_charges_e": {"Ta1": 1.56, "I2": -0.33, "I3": -0.34, "I4": -0.35, "I5": -0.35, "I6": -0.62}, "work_function_eV": {"the_layer_alone": 4.43, "with_it": 4.5}, "moment_of_the_cell_μB": 0.68, "wavenumbers_cm-1": "27i 16 17 22 26 29 34 39 40 56 63 66 68 84 165 192 218 220", "to_the_nearest_spectators_Å": ["I2–H(l) 2.78", "I3–H(l) 3.00", "I6–H(l) 3.11"], "structure_Å": "Ta1 0.00 0.00 5.78; I2 -1.72 -1.72 4.82; I3 2.52 -0.71 5.68; I4 -0.56 2.56 5.73; I5 -0.44 -0.42 8.35; I6 0.24 0.56 2.40; Al(s) 1.45 0.52 -0.20; Al(s) -1.28 0.50 -0.30; H(l) -3.89 -3.46 4.77; H(l) 3.72 0.16 3.08; H(l) 2.44 2.57 3.31"}}, "notes": ["TaI5* is bound differently on the clean face (Ta to 3 Al and 1 Ta; I to 2 Al (×2); I to 1 Al (×2)), so the two faces' values are of unlike states.", "The two faces' tops are bound in unlike ways, so their difference includes a change of path.", "In RPBE the reactant lies above the free molecule at this structure, so barriers and rates from that state mean little there."], "doubts": ["The barrier to getting through the layer from the gas has no estimate here, and may be what limits this step.", "Some of these results are doubtful; see the notes after them."], "notes_on_the_results": {"doubts": ["In rev-vdW-DF2 1 of 5 starts of TaI5* on the clean face didn't stay as they were. The lowest of those became TaI4* + I*, 1.18 eV below the given state, which may be short-lived."]}, "run_times": ["a search for a fragment's layers with the learned potential PET-MAD (214 atoms): 9,356 s on 16 vCPUs (AMD EPYC).", "anneals by molecular dynamics, and relaxations with a learned potential, and not DFT (149 atoms): 115 s on one shared H100.", "relaxations with a learned potential, and not DFT (149 atoms): 2 s on one shared H100.", "rev-vdW-DF2 relaxation of a slab in our DFT code, 5 runs (149 atoms): 161 to 387 s each on 16 vCPUs (AMD EPYC).", "rev-vdW-DF2 single point on a slab in our DFT code, with a search for lower electronic states, 3 runs (149 atoms): 29 to 351 s each on 16 vCPUs (AMD EPYC).", "a search for a fragment's poses with the learned potential PET-MAD (90 atoms): 703 s on 16 vCPUs (Intel Xeon).", "a search for a step's saddles with the learned potential PET-MAD, 2 runs (90 to 155 atoms): 1,010 to 3,314 s each on 16 vCPUs (AMD EPYC, Intel Xeon).", "a search for a fragment's poses among spectators with the learned potential PET-MAD (155 atoms): 2,587 s on 16 vCPUs (AMD EPYC).", "rev-vdW-DF2 search for a saddle and its ends in our DFT code, with the learned potential PET-MAD choosing the steps (155 atoms): 1,543 s on 16 vCPUs (AMD EPYC).", "r²SCAN+rVV10 single point on a slab in our DFT code, with a search for lower electronic states (149 atoms): 434 s on 16 vCPUs (Intel Xeon).", "optB88-vdW single point on a slab in our DFT code, with a search for lower electronic states (149 atoms): 78 s on 16 vCPUs (AMD EPYC).", "RPBE single point on a slab in our DFT code, with a search for lower electronic states (149 atoms): 84 s on 16 vCPUs (Intel Xeon).", "rev-vdW-DF2 single point on a slab in our DFT code, with a search for lower electronic states (155 atoms): 227 s on 32 vCPUs (AMD EPYC).", "r²SCAN+rVV10 single point on a slab in our DFT code, with a search for lower electronic states (155 atoms): 376 s on 32 vCPUs (AMD EPYC).", "optB88-vdW single point on a slab in our DFT code, with a search for lower electronic states (155 atoms): 281 s on 32 vCPUs (AMD EPYC).", "RPBE single point on a slab in our DFT code, with a search for lower electronic states (155 atoms): 289 s on 32 vCPUs (Intel Xeon).", "rev-vdW-DF2 force constants of an adsorbate by finite differences in our DFT code (155 atoms): 1,195 s on 16 vCPUs (AMD EPYC)."]}